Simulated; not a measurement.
{"property": "binding of a point defect to a dislocation", "host": "GaAs", "host_structure": "zinc-blende", "dislocation": "30° Shockley partial", "burgers_vector": "1/6⟨112⟩, 2.31 Å long", "line": "⟨110⟩", "glide_plane": "{111}", "core": "Ga core", "form": "glide set, with its core atoms paired along the line", "defect": "Mn in place of Ga", "series": ["Substitutes for Ga, and its vacancy, at the 30° Shockley partial (Ga core) in GaAs, by defect", "Mn in place of Ga at the dislocations of GaAs, by dislocation"], "definition": "The defect's energy in the perfect crystal less that at its best place found at the core, each over the same cell without it, so that a positive value means attraction. The defect is defined by the atoms added and removed, and may take any shape. The main value has the Fermi level at the middle of each method's own gap, and on each side the charge that HSE06 makes stable there, among those found. The cores' own bands keep their filling.", "cell": "A periodic cell of 576 atoms, 16.0 Å long along the line, has two straight dislocations of opposite sign, joined by a ribbon of intrinsic stacking fault. Each lies 19 Å from the nearest other, and the cell was strained to cancel its mean stress, except along the line. The two cores are chemically unlike, and can carry opposite charges, which shifts each one's electrostatic potential. One dislocation takes the defect.", "method": "Plane-wave PAW DFT in our DFT code, at 0 K, with no vibrations or spin–orbit coupling. Every run has a cutoff of 330 eV (the middle of its fade, and below the program's default for many elements), with our DFT code's larger frozen core for As, and Gaussian smearing of 0.01 eV. r²SCAN relaxed the structures, at its own lattice. The values in HSE06 and a dielectric-dependent r²SCAN hybrid (8.6% exact exchange, which is 1/ε∞ in r²SCAN) are single points on those. Each supercell's energy follows our DFT code's search for lower electronic states, magnetic ones included. The reference is a perfect supercell of 576 atoms with the same length along the line. Forces are under 0.02 eV/Å, at the k-point (¼, ¼, ¼). Charged cells have Kumagai and Oba's correction, with r²SCAN's static permittivity (a mean of 13.7), and the two cells are aligned by the potential at the atoms farthest from the cores. A charge counts only where our own test finds its carriers bound to the defect, and not spread through the cell or along a core. A carrier that only a hybrid's own relaxation would trap is missed.", "search": "At the core the learned potential PET-OMat made 62 relaxations, from unlike sites and from random leaps. At each charge of the main search another learned potential relaxed 42 starts. DFT relaxed 28 structures: the lowest of those and some sites picked for their strain or bonding, and at other charges its own lowest and some with a bond opened. The perfect crystal was searched likewise, with 6 in DFT.", "known_errors": "This kind of calculation missed its small check against measurements. In Si, r²SCAN binds neutral O 44% and neutral B 90% more strongly than measured, and neutral Au 53% more weakly, though measurements average over sites. A weaker check of sites, mostly against images of nitride alloys, passed with 9 of 10: in eight cases in GaN, AlN and diamond (four from one experiment) r²SCAN puts the solute on the observed side of the core, as its size alone would, and in GaN it picks the dislocation that gathers more Al, but not the one that gathers more Mg. Binding energies in other hosts, and the charge levels, are unchecked. In 15 repeats, a cell with 1.8 times the atoms changed r²SCAN's binding by 0.025 eV (3%) on average, and by up to 0.08 eV (20%) for a charged dopant in GaAs. In 5, a longer line changed it by 0.016 eV (1%) on average. In 29 random cases, two searches from different seeds, one twice as wide and neither with exchanges of atoms, gave main values within 0.05 eV in 25. For a vacancy and an interstitial in SiC they differed by 0.6 and 0.7 eV (19 and 66%). In 6 cases the energy at some charge differed by over 0.1 eV, so the other charges and the levels are less sure. On 67 bindings in 14 semiconductors, r²SCAN in VASP differed by 0.024 eV (2%) on average, and at most by 0.18 eV (43%), for Cu in InP. That leaves out five in which VASP ended in another spin state, and those in which it gave no value. In 58 tests of r²SCAN, PBEsol and RPBE on small cells, these settings gave forces within 0.5% of those at 600 eV with the default cores.", "doubts": ["A charged defect's binding here includes the electrostatic potential of a charged line, which depends on the distance to the other core, and in a real crystal on its screening."], "charge": {"at_the_core": -1, "in_the_perfect_crystal": -1}, "binding_energy_eV": {"r²SCAN": 0.17, "HSE06": 0.19, "dielectric-dependent r²SCAN hybrid": 0.19}, "agreement": "All find attraction. They span 0.02 eV, or 11% of their mean size.", "by_charge": {"+2": {"r²SCAN at the core": "4 As at 2.48–2.53 Å, 4.0 μB, but not stable while the clean core is neutral, so the core itself may hold these carriers", "r²SCAN in the perfect crystal": "leaves holes in a band"}, "+1": {"r²SCAN at the core": "4 As at 2.49–2.55 Å, 5.0 μB", "r²SCAN in the perfect crystal": "4 As at 2.47–2.48 Å, 3.0 μB", "binding_eV": {"r²SCAN": 0.91, "HSE06": 1.43}}, "0": {"r²SCAN at the core": "4 As at 2.47–2.49 Å, 4.0 μB", "r²SCAN in the perfect crystal": "4 As at 2.47–2.48 Å, 4.0 μB", "binding_eV": {"r²SCAN": 0.47, "HSE06": 0.53}}, "−1": {"r²SCAN at the core": "4 As at 2.51–2.55 Å, 5.0 μB", "r²SCAN in the perfect crystal": "4 As at 2.49 Å, 5.0 μB", "binding_eV": {"r²SCAN": 0.17, "HSE06": 0.19}}, "−2": {"r²SCAN at the core": "changes the other dislocation's bonds, probably by passing carriers to it", "r²SCAN in the perfect crystal": "leaves electrons in a band"}}, "charge_levels": {"about": "Transitions between the charges that count, in eV above the perfect crystal's valence edge, so with no shallow, hydrogen-like ones. HSE06 has only the charges that r²SCAN makes stable, or nearly so, in or near its gap, at the core or in the crystal. The core's are given only within the window in which the clean core stays neutral, as judged by the clean array's bands and by opening a bond to trap two carriers.", "r²SCAN": {"crystal's_gap": 0.96, "in_the_perfect_crystal": {"0/−1": 0.11}, "window": [0.18, 0.88], "at_the_core": {"+1/−1": 0.42}, "binding_eV_with_the_Fermi_level_at_the_window's_ends": [0.64, 0.17]}, "HSE06": {"crystal's_gap": 1.36, "in_the_perfect_crystal": {"0/−1": 0.09}, "window": [0.42, 1.27], "at_the_core": {"+1/−1": 0.65}, "binding_eV_with_the_Fermi_level_at_the_window's_ends": [0.65, 0.19]}}, "by_place": {"about": "r²SCAN's binding at each unlike place that it relaxed, with the charge 0 there and in the perfect crystal. It leaves out 4 where the defect didn't hold that charge or the other dislocation changed, which may be lower.", "columns": ["x from the core's middle (Å)", "y", "the clean site's volume (% over the crystal's)", "nearest atoms", "binding (eV)"], "rows": [[3.2, 0.5, 1.4, "4 As at 2.47–2.49 Å", 0.47], [1.8, -2.7, 5.0, "4 As at 2.49–2.54 Å", 0.39], [-3.1, 0.5, 0.2, "4 As at 2.46–2.48 Å", 0.38], [1.9, -2.8, 4.0, "4 As at 2.48–2.55 Å", 0.38], [0.2, 0.7, -0.4, "3 As + 1 Ga at 2.43–2.65 Å", 0.34], [-0.9, 3.7, -4.7, "4 As at 2.43–2.49 Å", 0.08]]}, "structures_in_r²SCAN": {"about": "Of the main states. Atoms are given in Å from the guest, with z along the line, and at the core y normal to {111}. The crystal's nearest neighbours are 2.45 Å apart. A Löwdin charge depends on its basis, and suits only a comparison of the two places.", "clean_core": {"period_ang": 8.02, "in_8.02_ang_of_line": {"rings_of_3_4_5_or_7_atoms": {"5": 3}, "atoms_without_their_four_usual_neighbours": {"Ga bonded to 3 As and 1 Ga": 2}}, "shortest_and_longest_bonds_ang": {"Ga–As": [2.41, 2.56], "Ga–Ga": [2.48, 2.48]}, "least_and_greatest_bond_angle_deg": [88, 129]}, "at_the_core": {"ang_from_the_core's_middle": 3.3, "side": "away from the extra half-plane (stretched)", "clean_site's_Voronoi_volume_percent_over_the_crystal's": 5.0, "clean_site's_neighbours": {"As": 4}, "electron's_potential_energy_at_the_clean_site_over_the_far_atoms'_eV": 0.03, "nearest_atoms": "4 As at 2.51–2.55 Å", "ang_off_its_site": 0.06, "host_atoms_that_moved_over_0.3_bonds": 0, "Lowdin_charge_e": 1.08, "moment_added_to_the_cell_muB": 5.0, "guest's_Hirshfeld_moment_muB": 4.4, "charge_correction_eV": 0.05, "atoms": ["Mn 0.00 0.00 0.00", "As 0.26 2.45 0.50", "As 1.29 -0.87 1.98", "As 1.23 -0.92 -2.00", "As -2.36 -0.80 -0.54", "Ga -3.56 -0.04 1.41", "Ga 1.45 3.24 -1.48", "Ga 0.15 -0.05 3.98", "Ga 1.21 -3.31 1.91", "Ga 0.12 -0.07 -4.01", "Ga -2.35 -3.25 -0.39", "Ga 3.55 -0.10 -1.92", "Ga 1.21 -3.34 -2.13", "Ga -1.73 3.48 1.51", "Ga 3.61 -0.10 2.11", "As -2.26 -0.77 3.51", "As 0.44 2.35 -3.57", "Ga 1.58 3.21 2.41", "Ga -3.58 -0.02 -2.57"]}, "in_the_perfect_crystal": {"nearest_atoms": "4 As at 2.49 Å", "ang_off_its_site": 0.0, "host_atoms_that_moved_over_0.3_bonds": 0, "Lowdin_charge_e": 1.06, "moment_added_to_the_cell_muB": 5.0, "guest's_Hirshfeld_moment_muB": 4.35, "charge_correction_eV": 0.05, "atoms": ["Mn 0.00 0.00 0.00", "As 1.18 -0.83 2.03", "As 1.18 -0.83 -2.03", "As 0.00 2.49 0.00", "As -2.35 -0.83 0.00", "Ga 0.03 -0.02 -4.00", "Ga 0.03 -0.02 4.00", "Ga -1.14 3.29 -1.98", "Ga -3.48 -0.02 -1.98", "Ga -1.14 3.29 1.99", "Ga -3.48 -0.02 1.99", "Ga 2.30 3.29 0.00", "Ga 3.46 -0.02 2.03", "Ga -2.34 -3.26 0.00", "Ga 1.17 -3.26 2.03", "Ga 3.46 -0.02 -2.02", "Ga 1.18 -3.26 -2.02"]}}, "run_times": ["r²SCAN relaxation of the host alone in the dipole's cell, with a search for lower electronic states, in our DFT code (576 atoms): 48 s on one H200.", "a search of a defect's sites and shapes, with the learned potential PET-OMat, 2 runs (576 atoms): 148 to 227 s each on 16 vCPUs (AMD EPYC).", "r²SCAN relaxation of the defect in the dipole's cell, with a search for lower electronic states, in our DFT code, 28 runs (576 atoms): 84 to 371 s each on one H100.", "relaxations with a learned potential, and not DFT, 10 runs (576 atoms): 2 to 11 s each on one shared H100.", "r²SCAN relaxation of the host after the guest has left, in the dipole's cell, with a search for lower electronic states, in our DFT code, 2 runs (576 atoms): 71 s each on one H100.", "HSE06 single point of the defect in the dipole's cell, with a search for lower electronic states, in our DFT code, 4 runs (576 atoms): 185 to 217 s each on one H100.", "HSE06 single point of the host alone in the dipole's cell, with a search for lower electronic states, in our DFT code (576 atoms): 93 s on one H100.", "r²SCAN relaxation of carriers that the clean core traps, in the dipole's cell, with a search for lower electronic states, in our DFT code, 2 runs (576 atoms): 45 to 261 s each on one H200.", "HSE06 single point of carriers that the clean core traps, in the dipole's cell, with a search for lower electronic states, in our DFT code (576 atoms): 93 s on one H200.", "dielectric-dependent r²SCAN hybrid single point of the defect in the dipole's cell, with a search for lower electronic states, in our DFT code (576 atoms): 216 s on one H100.", "dielectric-dependent r²SCAN hybrid single point of the host alone in the dipole's cell, with a search for lower electronic states, in our DFT code (576 atoms): 113 s on one H200.", "r²SCAN relaxation of the host alone in the perfect supercell, with a search for lower electronic states, in our DFT code (576 atoms): 41 s on one H100.", "r²SCAN relaxation of the defect in the perfect supercell, with a search for lower electronic states, in our DFT code, 5 runs (576 atoms): 80 to 119 s each on one H100.", "r²SCAN relaxation of the defect in the perfect supercell, with a search for lower electronic states, in our DFT code (576 atoms): 94 s on one H200.", "HSE06 single point of the defect in the perfect supercell, with a search for lower electronic states, in our DFT code (576 atoms): 302 s on one H200.", "HSE06 single point of the host alone in the perfect supercell, with a search for lower electronic states, in our DFT code (576 atoms): 87 s on one H200.", "HSE06 single point of the defect in the perfect supercell, with a search for lower electronic states, in our DFT code, 2 runs (576 atoms): 193 to 248 s each on one H100.", "dielectric-dependent r²SCAN hybrid single point of the defect in the perfect supercell, with a search for lower electronic states, in our DFT code (576 atoms): 222 s on one H100.", "dielectric-dependent r²SCAN hybrid single point of the host alone in the perfect supercell, with a search for lower electronic states, in our DFT code (576 atoms): 114 s on one H200."]}